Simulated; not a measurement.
{"formula": "BP", "space_group": "P6_3mc", "property": "band gap", "method": {"name": "HSE06, without phonons or spin–orbit coupling, but for the values that name the coupling", "program": "dft", "known_error": "In our tests on 150 semiconductors to which it gave 1 to 4 eV, HSE06 missed the measured gap by 0.3 eV on average, and was up to about 1 eV too narrow in ionic ones."}, "notes": ["The remaining notes are on the crystal's structure and ground state.", "A real form can lie above another if it is made at high pressure or temperature. DFT can also misrank two forms, as r²SCAN puts rutile above anatase, and hcp Co above bcc."], "structure": {"cell": {"a": 3.191, "c": 5.295}, "sites": [["B", "2b", "1/3", "2/3", 0], ["P", "2b", "1/3", "2/3", 0.3742]], "relaxed_in": "r²SCAN", "starting_structure": "a calculated one from the Materials Project"}, "values": {"band_gap_eV": 1.7, "gap_type": "indirect", "valence_top_at": "Γ", "conduction_bottom_at": "K", "least_direct_gap_eV": 3.62, "least_direct_gap_at": "Γ", "band_gap_with_spin_orbit_eV": 1.68}, "measured": ["Measured on BP (F-43m): band gap 2.1 eV (indirect).", "Measured on BP (F-43m): band gap 2.1 eV.", "Measured on BP (F-43m): band gap 2.0 eV (300 K).", "Measured on BP (F-43m): smallest direct gap 4.25 eV (film, photo- and electroreflectance)."], "ground_state": {"method": "r²SCAN", "program": "dft", "energy_above_hull_meV_per_atom": 14, "band_gap_eV": 1.2, "magnetic_order": "none"}, "notes_on_the_results": {"notes": ["The gap with spin–orbit coupling is HSE06's, less the 0.02 eV that the coupling takes from the gap in r²SCAN on this structure.", "The remaining notes are on the crystal's structure and ground state.", "The crystal lies 14 meV per atom above another structure of this formula, a measured one (COD 1541726) in space group F-43m."]}, "run_times": {"this_property": ["HSE06 single point with band energies (4 atoms, 405 k-points, bands at 1 k-point): 8 s on 16 vCPUs (AMD EPYC).", "r²SCAN+SOC single point with band energies (4 atoms, 245 k-points, with a search for the band edges): 12 s on 4 vCPUs (AMD EPYC).", "Together these used 2.9 vCPU-minutes.", "Of these, the runs added for a study of the band edges with spin–orbit coupling used 48 vCPU-seconds."]}}